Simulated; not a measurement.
{"formula": "ZrCoNi", "space_group": "Imma", "property": "magnetic ordering temperature, exchange couplings and magnons", "method": {"name": "r²SCAN linear response, with a classical Monte Carlo", "program": "The DFT code and UppASD 6.0.2"}, "notes": ["The spins are turned slightly, with all the electrons free to relax, and the energy is mapped on E = −Σ J e·e over pairs of unit vectors, so a positive J favours parallel spins.", "The model leaves out anisotropy, which can hold a collinear order against a small gain.", "The Curie–Weiss temperature is much rougher than an ordering temperature, and can have the wrong sign where couplings compete.", "A coupling's neighbours are the number of such pairs that an atom of its first site has, on average.", "The remaining notes are on the crystal's structure and ground state.", "r²SCAN puts the magnetic metals Cr, Fe and Co too low in energy beside many of their compounds, so one that has been made can seem unstable, most of all where that element is among its competing phases.", "r²SCAN can give a metal moments that are too large, or that the real one lacks, and can choose the wrong order."], "caution": "Some of these results are doubtful; see the notes after them.", "values": {"neel_temperature_K": null, "mean_field_temperature_K": null, "curie_weiss_temperature_K": 558, "model_keeps_the_order": false, "magnon_bandwidth_meV": null, "mean_spins_with_what_they_induce_μB": {"Co": 0.97}, "chief_couplings": [{"pair": "Co–Co", "distance_Å": 2.4, "neighbours": 2, "spins": "parallel", "J_meV": 74.3}, {"pair": "Co–Co", "distance_Å": 4.29, "neighbours": 2, "spins": "opposed", "J_meV": 9.0}, {"pair": "Co–Co", "distance_Å": 4.29, "neighbours": 2, "spins": "parallel", "J_meV": 6.4}, {"pair": "Co–Co", "distance_Å": 4.8, "neighbours": 2, "spins": "parallel", "J_meV": 3.0}, {"pair": "Co–Co", "distance_Å": 4.91, "neighbours": 4, "spins": "half opposed", "J_meV": -4.5}, {"pair": "Co–Co", "distance_Å": 4.91, "neighbours": 2, "spins": "opposed", "J_meV": -1.1}, {"pair": "Co–Co", "distance_Å": 4.91, "neighbours": 4, "spins": "half opposed", "J_meV": 0.6}, {"pair": "Co–Co", "distance_Å": 5.47, "neighbours": 4, "spins": "opposed", "J_meV": -1.3}, {"pair": "Co–Co", "distance_Å": 6.44, "neighbours": 4, "spins": "opposed", "J_meV": -1.2}, {"pair": "Co–Co", "distance_Å": 6.44, "neighbours": 4, "spins": "parallel", "J_meV": -0.7}]}, "structure": {"cell": {"a": 4.911, "b": 4.805, "c": 7.03}, "sites": [["Zr", "4e", 0, 0.25, 0.6282], ["Co", "4a", 0, 0, 0], ["Ni", "4c", 0.25, 0.25, 0.25]], "relaxed_in": "r²SCAN", "starting_structure": "a calculated one from the Materials Project"}, "ground_state": {"method": "r²SCAN", "program": "dft", "energy_above_hull_meV_per_atom": 61, "magnetic_order": "antiferromagnetic"}, "notes_on_the_results": {"notes": ["In this calculation it is a metal. The moment on Zr (0.10 μB) counts as induced, and not as a spin. Induced moments are by Hirshfeld's partitioning.", "All of one atom's couplings add up to: Co +172 meV. In such a sum each counts as positive where it favours this order. The model fades them out between 12 and 24 Å, and each sum is of the faded ones, though the chief couplings are given whole. Pairs that the crystal's symmetry relates have different couplings in this order, which no Heisenberg model on a rigid lattice would give. The couplings are therefore averaged for all but the magnons, and then add up to: Co +166 meV. In the model, parallel spins lie 11 meV per spin above this order, with the structure held.", "Cooled in UppASD, the model ends in a spiral or canted state, 2.2 meV per spin below this order. That gain is 2.5% of the cooled state's energy. In that state the Co–Co pairs at 4.29 Å that are opposed in this order have a mean cosine of +0.18, and the Co–Co pairs at 4.29 Å that are parallel in this order have a mean cosine of +0.17.", "In a classical Monte Carlo (UppASD) the cooled state orders at 252 K, against 658 K in mean field. Since that state isn't the collinear order that was calculated, neither of its temperatures is given as a value. Couplings from small turns may not hold so far from the calculated order, so they suggest only that turning some spins would lower it. Moments this small change their size as they turn, which the model leaves out, so the temperatures may be wrong by a factor of two or more.", "The response is on a k-mesh of 500 points, with a smearing of 0.1 eV.", "A metal's distant couplings converge slowly. In our test on 142 metals of up to 16 atoms, by the force theorem, a k-mesh 1.5 times as fine, with the couplings faded out by 36 Å, changed the mean-field temperature by a median 1%. It changed those stiffnesses and magnon speeds that we would give as values by a median 3%, and one in ten by over 14%, and it reversed the order's stability against small turns in 9 of the metals.", "The remaining notes are on the crystal's structure and ground state.", "In its magnetic order, a distortion strains the crystal by up to 0.2% and shifts atoms by up to 0.02 Å, which is averaged out in the structure that is given."]}, "run_times": {"this_property": ["r²SCAN single point (12 atoms, 98 k-points, spin-polarised, light settings): 18 s on 4 vCPUs (AMD EPYC).", "r²SCAN single point with exchange couplings (12 atoms, 500 k-points, spin-polarised): 16 min on 16 vCPUs (Intel Xeon).", "UppASD, classical Heisenberg Monte Carlo temperature scan with the model's ground state and spin waves (4 spins and 2,744 couplings per cell, supercells of some thousands of spins): 12 min on 4 vCPUs (AMD EPYC).", "Together these used 5.2 vCPU-hours."]}}